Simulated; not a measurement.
{"formula": "InIrCl6", "space_group": "C2", "property": "electric field gradients and quadrupole couplings", "method": {"name": "r²SCAN+rVV10", "program": "dft", "known_error": "These runs use's own PAW data, which differ from the ground state's."}, "notes": ["The gradients are for atoms at rest. Vzz is the tensor's principal value of largest size. A coupling is the size of eQVzz/h, for the isotope's tabulated quadrupole moment Q (Stone, IAEA, INDC(NDS)-0833, 2021). A site's number counts its element's sites in the structure's order.", "Spin–orbit coupling is left out, which can move the gradients at and beside In and Ir. In our tests it moved some heavy elements' by next to nothing, and Bi's in Bi₂Se₃ by over half.", "The remaining notes are on the crystal's structure and ground state.", "In our tests on compounds of Rh, Ir, Pd, Pt or Au with oxygen or a halogen, the gap in r²SCAN+rVV10 was typically 30 to 50% narrower than HSE06's, which may itself be too wide."], "caution": "Some of these results are doubtful; see the notes after them.", "structure": {"cell": {"a": 6.257, "b": 10.801, "c": 6.09, "beta": 109.47}, "sites": [["In", "2a", 0, 0, 0], ["Ir", "2a", 0, 0.3334, 0], ["Cl", "4c", 0.2243, 0.1783, 0.2385], ["Cl", "4c", 0.2317, 0.3358, 0.7663], ["Cl", "4c", 0.2338, 0.4858, 0.2367]], "relaxed_in": "r²SCAN+rVV10", "starting_structure": "a calculated one from the Open Quantum Materials Database"}, "values": {"sites": {"In": {"Vzz_1e21_V_per_m2": 3.97, "asymmetry": 0.2, "isotope": "115In", "quadrupole_coupling_size_MHz": 74.1, "highest_NQR_line_MHz": 12.3}, "Ir": {"Vzz_1e21_V_per_m2": -1.03, "asymmetry": 0.27, "Vzz_axis": "towards a neighbouring Cl", "isotope": "191Ir", "quadrupole_coupling_size_MHz": 20.4, "highest_NQR_line_MHz": 10.3}, "Cl1": {"Vzz_1e21_V_per_m2": -17.8, "asymmetry": 0.8, "isotope": "35Cl", "quadrupole_coupling_size_MHz": 35.1, "highest_NQR_line_MHz": 19.3}, "Cl2": {"Vzz_1e21_V_per_m2": -17.9, "asymmetry": 0.8, "isotope": "35Cl", "quadrupole_coupling_size_MHz": 35.4, "highest_NQR_line_MHz": 19.5}, "Cl3": {"Vzz_1e21_V_per_m2": -17.6, "asymmetry": 0.82, "isotope": "35Cl", "quadrupole_coupling_size_MHz": 34.8, "highest_NQR_line_MHz": 19.2}}}, "ground_state": {"method": "r²SCAN+rVV10", "program": "dft", "energy_above_hull_meV_per_atom": 0, "magnetic_order": "none"}, "notes_on_the_results": {"notes": ["By Löwdin's projections in the DFT code, Ir's d orbitals hold 7.66 electrons, and dxy + dx²−y² − (dxz + dyz)/2 − dz² is 0.00, with z along the axis of Vzz. These counts move charge from anions to cations, so they compare only between sites with like neighbours, and to about 0.03 electron. A positive imbalance makes Vzz more positive, but uneven p orbitals, which aren't counted, often outweigh it.", "The gradient at Ir is less sure than the known error says.", "Where the asymmetry is near 1, Vzz's sign and axis say little."]}, "run_times": {"this_property": ["r²SCAN+rVV10 single point with electric field gradients (8 atoms, 6×6×6 k-mesh): 14 s on 4 vCPUs (Intel Xeon).", "r²SCAN+rVV10 single point (8 atoms, 6×6×6 k-mesh): 41 s on 4 vCPUs (Intel Xeon).", "Together these used 3.7 vCPU-minutes."]}}